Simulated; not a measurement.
{"formula": "Ni0.5Ru0.5Al", "space_group": "Pm-3m", "property": "random alloy", "of": {"alloy": "Ni1-xRuxAl", "x": 0.5}, "method": {"name": "r²SCAN on a special quasirandom cell of 60 atoms, at 0 K and without the entropy of mixing", "program": "The DFT code, and icet 4.0 for the arrangement", "known_error": "We have no test on such alloys, and in our tests on six alloys of two metals, the mixing energy missed the measured or fitted one by 17 meV per atom on average, and by 48 in Cu–Au."}, "notes": ["Neither end member was found to have moments, and the cell was calculated without spin.", "The distances are means over each shared site's 8 nearest atoms.", "The formation energy is relative to ferromagnetic fcc Ni, hcp Ru and fcc Al."], "caution": "Some of these results are doubtful; see the notes after them.", "structure": {"cell": {"a": 2.927}, "sites": [[{"Ni": 0.5, "Ru": 0.5}, "1a", 0, 0, 0], ["Al", "1b", 0.5, 0.5, 0.5]], "relaxed_in": "r²SCAN", "starting_structure": "one between the relaxed NiAl and RuAl, both begun in the structure of NiAl, which is a measured one from the Crystallography Open Database"}, "values": {"mixing_energy_meV_per_atom": -47.9, "interaction_parameter_eV_per_shared_site": -0.383, "formation_energy_eV_per_atom": -0.742, "density_g_per_cm3": 7.08, "volume_Å3_per_atom": 12.54, "volume_above_vegards_law_percent": 0.4, "mean_nearest_neighbour_distances_Å": {"Ni–Al": 2.53, "Ru–Al": 2.54}}, "ground_state": {"method": "r²SCAN", "program": "dft", "energy_above_hull_meV_per_atom": 36}, "notes_on_the_results": {"notes": ["Among measured and predicted phases the hull is of NiRuAl2 (P4/mmm), and lies 84 meV per atom below the end members in this structure, from which the mixing energy is taken.", "The mixing energy takes the end members on the cell's own k-points, and would be −48.1 meV per atom with them on their usual meshes. In our tests on small cells of metals, the k-points left errors of up to 4 meV per atom in the mixing energy.", "The structure is the supercell's average, in NiAl's symmetry, and the atoms lie up to 0.09 Å from its sites. A learned potential took the relaxation's first steps, and DFT finished it.", "The crystal lies 36 meV per atom above another structure of this formula, one from OQMD in space group P4/mmm. That structure has a formation energy of −0.778 eV per atom and 12.5 Å³ per atom, and is listed with 4 atoms in its primitive cell. On its own mesh of k-points, that structure's gap is zero in r²SCAN."]}, "run_times": {"this_property": ["r²SCAN single point, 14 runs: from 1 s (2 atoms, 2,048 k-points, spin-polarised, light settings) to 46 s (2 atoms, 4,200 k-points) on 4 vCPUs, summing to 2.8 min.", "r²SCAN single point (60 atoms, 140 k-points): 11 min on 16 vCPUs (AMD EPYC).", "r²SCAN relaxation, 4 runs (2 atoms): from 3 s (3,456 k-points, 4 steps) to 37 s (9,826 k-points, 4 steps) on 4 vCPUs, summing to 69 s.", "r²SCAN relaxation (60 atoms, 60 k-points, 5 steps): 31 min on 16 vCPUs (Intel Xeon).", "r²SCAN single point with band energies, 2 runs (2 atoms, bands at 288 k-points): 2 s (13×13×13 k-mesh) and 7 s (2,048 k-points) on 4 vCPUs.", "The learned potential PET-MAD, first guess at the structure, which DFT may not use (2 atoms): 12 s on 4 vCPUs (Intel Xeon).", "The learned potential PET-MAD, relaxations of the shaken end members, with the choice of their supercell (60 atoms): 41 s on 4 vCPUs (Intel Xeon).", "icet and the learned potential PET-MAD, search for a special quasirandom structure, and its relaxation to start DFT from (60 atoms): 29 s on 4 vCPUs (AMD EPYC).", "Together these used 12 vCPU-hours.", "Its runs, timed or not, include those on its pure end members."]}}